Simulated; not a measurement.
{"formula": "Cs2EuNb6Br18", "space_group": "R-3", "property": "band gap and magnetic moments under pressure", "method": {"name": "r²SCAN+rVV10, from cells of slightly less and more volume with the shape and atoms relaxed, at 0 K", "program": "dft", "known_error": "In our tests of r²SCAN on nine mostly stiff crystals without moments, the gap's dE/d ln V was on average 1.0 eV from the measured one and its dE/dP 7 meV per GPa, though a soft crystal's error per GPa can be many times that, and those tests say nothing of a magnet's slopes."}, "notes": ["The remaining notes are on the crystal's structure and ground state.", "r²SCAN can make the volume of a compound of divalent Eu 5% too small.", "r²SCAN puts europium's filled 4f states too high, so the real gap may be much wider than r²SCAN's.", "r²SCAN+rVV10 can choose the wrong magnetic order, or give one to a crystal that really has none."], "caution": "Some of these results are doubtful; see the notes after them.", "structure": {"cell": {"a": 9.905, "c": 27.345}, "sites": [["Cs", "6c", 0, 0, 0.2771], ["Eu", "3a", 0, 0, 0], ["Nb", "18f", 0.0336, 0.1867, 0.5438], ["Br", "18f", 0.0323, 0.2608, 0.9375], ["Br", "18f", 0.0409, 0.2293, 0.3917], ["Br", "18f", 0.0608, 0.2507, 0.1658]], "relaxed_in": "r²SCAN+rVV10", "starting_structure": "a calculated one from the Open Quantum Materials Database"}, "values": {"gap_slope_with_pressure_meV_per_GPa": -20.7, "gap_slope_with_log_volume_eV": 0.51, "least_direct_gap_slope_with_log_volume_eV": 0.51, "log_moment_slope_with_log_volume": -0.02, "hydrostatic_bulk_modulus_GPa": 24.5}, "ground_state": {"method": "r²SCAN+rVV10", "program": "dft", "energy_above_hull_meV_per_atom": 0, "band_gap_eV": 0.06, "magnetic_order": "ferromagnetic", "kind_of_order_is_decided_in_this_method": false}, "notes_on_the_results": {"notes": ["With 1% less and more volume (steps of 0.01 in ln V), and the shape and atoms relaxed, in the same magnetic order, the pressure changes by +0.26 and −0.23 GPa, which is a bulk modulus of 24.5 GPa. Each 1% of volume changes a by 0.36% and c by 0.28%.", "The r²SCAN+rVV10 gap changes by −5 meV when squeezed and by +6 meV when stretched, so dE/d ln V is 0.51 eV and dE/dP is −20.7 meV per GPa.", "The gap stays direct, so the least direct gap has nearly the same slope.", "The integral of the spin density's size, which is 0.26 μB per atom, changes by +0.02% when squeezed and by −0.02% when stretched, so d ln m/d ln V is −0.02. The net moment changes by +0.001 and 0.000 μB per formula unit.", "A slope of under 1 eV in the volume is within the method's error, so even its sign is unsure.", "The remaining notes are on the crystal's structure and ground state.", "The magnetic order is undecided, since the lowest states are too close to rank with confidence. The spins lie 9.9 Å or more apart and hardly couple, so they would be paramagnetic at all but the lowest temperatures."]}, "run_times": {"this_property": ["r²SCAN+rVV10 relaxation in a fixed cell, 5 runs (27 atoms, 5×5×5 k-mesh, spin-polarised): from 57 s (1 step) to 3.7 min (5 steps) on 16 vCPUs (AMD EPYC), summing to 10 min.", "r²SCAN+rVV10 single point with band energies, 3 runs (27 atoms, 5×5×5 k-mesh, spin-polarised): from 74 s (bands at 68 k-points) to 76 s (bands at 69 k-points) on 16 vCPUs (AMD EPYC), summing to 3.8 min.", "Together these used 3.7 vCPU-hours."]}}